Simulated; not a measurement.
{"formula": "C7H18N2O6", "space_group": "P2_1", "property": "orbital make-up of the electronic states", "method": {"name": "r²SCAN+rVV10, with Löwdin's projections of the states", "program": "our DFT code", "known_error": "In our tests on 61 crystals, our DFT code and VASP agreed within 0.05 eV on a centre and 1 point on a share nine times in ten, but another choice of orbitals often changes a share by 10 to 60% of itself, and typically moves a centre by 0.1 eV, or by 0.3 for an early metal's d and 0.7 for a metal's p."}, "notes": ["Our DFT code projects the states on free atoms' orbitals, made orthogonal by Löwdin's method, and our own script averages over energy, so counts and shares are approximate.", "A shell's centre is the mean energy of the middle 80% of its filled states, over all its element's atoms, and its marks are the means around their 10% and 90% points. Its count includes its share of the bonds, so a formally empty shell has one too.", "Energies are from the valence-band top, and states are counted down to −12 eV. A shell may have gaps between its marks, so its centre is a mean and needn't be a level. Weight in a distant band can pull a mark far out, and the centre too.", "The shares of the highest filled and the lowest empty state are means over any states that are degenerate with them. Those within 0.3 eV can differ, since a flatter band nearby can outweigh that state.", "The rest of the states lies in shells that aren't named, such as most elements' outer s, or in no orbital, as between the atoms.", "The remaining notes are on the crystal's structure and ground state.", "In a crystal of molecules, the gap in r²SCAN+rVV10 was typically 35 to 45% narrower than by G₀W₀ in our tests."], "caution": "Some of these results are doubtful; see the notes after them.", "structure": {"cell": {"a": 8.117, "b": 7.088, "c": 9.641, "beta": 103.27}, "sites": [["C", "2a", 0.1142, 0, 0.1558], ["C", "2a", 0.1323, 0.8254, 0.2482], ["C", "2a", 0.2042, 0.1974, 0.3676], ["C", "2a", 0.2208, 0.0245, 0.4613], ["C", "2a", 0.239, 0.3144, 0.1356], ["C", "2a", 0.3133, 0.5615, 0.6237], ["C", "2a", 0.3577, 0.4086, 0.7429], ["H", "2a", -0.0187, 0.9161, 0.3851], ["H", "2a", -0.0126, 0.0613, 0.1394], ["H", "2a", 0.0391, 0.7197, 0.2004], ["H", "2a", 0.0781, 0.2604, 0.347], ["H", "2a", 0.1275, 0.7496, 0.4564], ["H", "2a", 0.1186, 0.3876, 0.1239], ["H", "2a", 0.1409, 0.9678, 0.0524], ["H", "2a", 0.1873, 0.0588, 0.5614], ["H", "2a", 0.2096, 0.0471, 0.8021], ["H", "2a", 0.2278, 0.8412, 0.8629], ["H", "2a", 0.2592, 0.766, 0.2622], ["H", "2a", 0.2583, 0.2697, 0.0323], ["H", "2a", 0.2984, 0.3016, 0.4155], ["H", "2a", 0.3431, 0.4048, 0.1879], ["H", "2a", 0.3495, 0.9693, 0.4845], ["H", "2a", 0.3591, 0.0864, 0.2438], ["H", "2a", 0.422, 0.5923, 0.9488], ["H", "2a", 0.4144, 0.7547, 0.057], ["O", "2a", 0.1456, 0.9345, 0.814], ["O", "2a", 0.1595, 0.5674, 0.5567], ["O", "2a", 0.2485, 0.2889, 0.7512], ["O", "2a", 0.3439, 0.672, 0.9845], ["O", "2a", 0.4294, 0.6631, 0.6025], ["O", "2a", 0.5042, 0.4225, 0.8243], ["N", "2a", 0.1057, 0.8724, 0.391], ["N", "2a", 0.238, 0.1458, 0.2265]], "relaxed_in": "r²SCAN+rVV10", "starting_structure": "a measured one from the Crystallography Open Database"}, "values": {"filled_shells": {"C 2p": {"electrons_per_atom": 2.7, "centre_eV": -5.51, "lower_mark_eV": -9.4, "upper_mark_eV": -3.4}, "H 1s": {"electrons_per_atom": 0.6, "centre_eV": -6.04, "lower_mark_eV": -10.7, "upper_mark_eV": -3.5}, "O 2p": {"electrons_per_atom": 4.8, "centre_eV": -3.16, "lower_mark_eV": -7.2, "upper_mark_eV": -0.6}, "N 2p": {"electrons_per_atom": 3.5, "centre_eV": -7.16, "lower_mark_eV": -11.3, "upper_mark_eV": -3.2}}, "shares_within_0.3_eV_of_the_valence_band_top_percent": {"O 2p": 85, "C 2p": 7, "H 1s": 1, "N 2p": 1, "the rest": 6}, "shares_within_0.3_eV_of_the_conduction_band_bottom_percent": {"O 2p": 47, "C 2p": 46, "H 1s": 1, "the rest": 6}, "shares_of_the_highest_filled_state_percent": {"O 2p": 85, "C 2p": 7, "H 1s": 1, "N 2p": 1, "the rest": 6}, "shares_of_the_lowest_empty_state_percent": {"O 2p": 47, "C 2p": 46, "H 1s": 1, "the rest": 6}}, "ground_state": {"method": "r²SCAN+rVV10", "program": "our DFT code", "energy_above_hull_meV_per_atom": 115, "magnetic_order": "none"}, "notes_on_the_results": {"notes": ["What a shell has below the lowest energy that is counted, as in the 2s bands of N, O and F, is left out, so its count can be short. That limit may run through a band here, so the marks and centres of H 1s and N 2p may depend on it."]}, "run_times": {"this_property": ["Our DFT code, r²SCAN+rVV10 single point with density of states (66 atoms, 48 k-points, 336-point k-mesh for the density of states): 2.5 min on 16 vCPUs (AMD EPYC)."]}}